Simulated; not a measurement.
{"formula": "CaCuO2", "space_group": "Cmmm", "property": "electric field gradients and quadrupole couplings", "method": {"name": "r²SCAN+U (U = 3 eV on Cu)", "program": "dft", "known_error": "In our tests on 74 crystals, none a known magnet or with a U, 83 quadrupole couplings lay typically 10% from the measured ones, but small ones can be far off, and in four salts with nearly degenerate d orbitals Fe's Mössbauer splittings were mostly 1.6 to 3 times too large."}, "notes": ["The gradients are for atoms at rest. Vzz is the tensor's principal value of largest size. A coupling is the size of eQVzz/h, for the isotope's tabulated quadrupole moment Q (Stone, IAEA, INDC(NDS)-0833, 2021). A site's number counts its element's sites in the structure's order.", "The gradients are those of the magnetic state, whose order, uneven filling of the orbitals or slight distortion can give a site a gradient or an asymmetry that the structure's symmetry forbids. Where it makes a site's atoms differ, the largest is given. An NQR line leaves out the hyperfine field of that order, which would split it.", "The remaining notes are on the crystal's structure and ground state.", "In our tests on ten oxides and oxychlorides of divalent Cu, the gap in r²SCAN with a U missed measured ones by 0.4 eV on average, and was from 1.0 too narrow to 0.4 too wide.", "r²SCAN+U can choose the wrong magnetic order, or give one to a crystal that really has none."], "caution": "The crystal's structure or ground state is in some doubt; see the notes after the results.", "structure": {"cell": {"a": 6.582, "b": 9.274, "c": 3.133}, "sites": [["Ca", "4e", 0.25, 0.25, 0], ["Cu", "2c", 0.5, 0, 0.5], ["Cu", "2d", 0, 0, 0.5], ["O", "4g", 0.1955, 0, 0], ["O", "4j", 0, 0.2983, 0.5]], "relaxed_in": "r²SCAN+U (U = 3 eV on Cu)", "starting_structure": "a calculated one from the Materials Project"}, "values": {"sites": {"Ca": {"Vzz_1e21_V_per_m2": -2.62, "asymmetry": 0.06, "isotope": "43Ca", "quadrupole_coupling_size_MHz": 2.59, "highest_NQR_line_MHz": 0.554}, "Cu1": {"Vzz_1e21_V_per_m2": 6.86, "asymmetry": 0.52, "Vzz_axis": "along b (towards a neighbouring O)", "isotope": "63Cu", "quadrupole_coupling_size_MHz": 36.5, "highest_NQR_line_MHz": 19.1}, "Cu2": {"Vzz_1e21_V_per_m2": -9.19, "asymmetry": 0.43, "Vzz_axis": "along b", "isotope": "63Cu", "quadrupole_coupling_size_MHz": 48.9, "highest_NQR_line_MHz": 25.2}, "O1": {"Vzz_1e21_V_per_m2": -8.97, "asymmetry": 0.39, "isotope": "17O", "quadrupole_coupling_size_MHz": 5.55, "highest_NQR_line_MHz": 1.62}, "O2": {"Vzz_1e21_V_per_m2": 8.45, "asymmetry": 0.13, "isotope": "17O", "quadrupole_coupling_size_MHz": 5.23, "highest_NQR_line_MHz": 1.56}}}, "ground_state": {"method": "r²SCAN+U", "program": "dft", "energy_above_hull_meV_per_atom": 89, "magnetic_order": "antiferromagnetic"}, "notes_on_the_results": {"notes": ["By Löwdin's projections, Cu1's d orbitals hold 9.35 electrons, and dxy + dx²−y² − (dxz + dyz)/2 − dz² is +0.61, with z along the axis of Vzz; Cu2's d orbitals hold 9.35 electrons, and dxy + dx²−y² − (dxz + dyz)/2 − dz² is −0.54, with z along the axis of Vzz. These counts move charge from anions to cations, so they compare only between sites with like neighbours, and to about 0.03 electron. A positive imbalance makes Vzz more positive, but uneven p orbitals, which aren't counted, often outweigh it.", "The remaining notes are on the crystal's structure and ground state.", "Another structure of this formula, one from the Materials Project in space group P4/mmm, lies 76 meV per atom below the crystal.", "The electrons with a U may settle in several states, and this is the lowest that a search found in this cell."]}, "run_times": {"this_property": ["r²SCAN+U single point with electric field gradients (16 atoms, 192 k-points, spin-polarised): 13 s on 16 vCPUs (AMD EPYC).", "r²SCAN+U single point (16 atoms, 192 k-points, spin-polarised): 18 s on 16 vCPUs (AMD EPYC).", "Together these used 8.3 vCPU-minutes."]}}